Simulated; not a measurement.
{"title": "the first reaction of F• near the Ge–Ge chain bond of (*Ge)(*GeH)GeF₂, on Ge(110), with one H on each top Ge atom (after 1 HF)", "sort": "an etchant's first reaction at a bond", "process": "chemical etching, by neutral molecules or atoms in a vacuum, with no ions, light or solvent", "equation": "the surface + F(g) → F (on the site's own Ge49), with the surface's Ge45–Ge49 parted", "notation": "A star marks an atom that is bound to the rest of the solid, a dot a dangling bond, and (g) one molecule or atom in the gas.", "surface": "Ge(110), with one H on each top Ge atom. On the reacting Ge atom, F took the place of H. The surface had already been through (*Ge)(*GeH)₂GeF + HF(g) → (*Ge)(*GeH)GeF₂ + *GeH₂. Each earlier step gave the lowest such product that a search found, whatever its barrier.", "molecules": ["F, fluorine atom"], "method": {"slab": "The slab was cut from the bulk crystal, with 5 atomic layers and an H-capped back. The lowest layer and its H are held. For this record DFT relaxed all but the 24 held atoms of the slab's 86 (Ge₆₀H₂₄F₂), in a periodic cell of 12.00 by 11.31 Å at 90° (1.36 nm²) that is 25 Å high.", "dft": "Plane-wave PAW DFT, with a cutoff of 570 eV (around which the plane waves fade out), a 2×2 mesh of k-points shifted from Γ by 0.5 and 0.5 of a step, Gaussian smearing of 0.01 eV and a dipole correction. Each gas is one molecule in a box, at the same cutoff. Structures were converged on r²SCAN+rVV10's own forces, to 0.03 eV/Å unless a doubt says otherwise, by our optimiser, in which a learned potential only chooses the next point. Each energy is then a single point with a search for lower electronic states, magnetic ones included. The values in HSE06-D3(BJ), rev-vdW-DF2 and RPBE are such single points on r²SCAN+rVV10's structures, and not those methods' own minima or saddles. RPBE has no dispersion term, so can put a state that dispersion binds, as it does a large adsorbed molecule, far too high.", "search": "Paths were searched with the potential PET-MAD (PET-MAD-S 1.6, learned from r²SCAN without spin), with D3(BJ) added. From 2 choices of reacting atoms it relaxed 80 poses with the bonds half made, tried to climb from 12 of them to saddles, and drove the bonds from 10 other starts, and found 10 paths, repeats included. The choices were of these sorts: at the reacting atom; at its neighbour. One of the lowest paths was then tried in DFT. A lower path, or another reaction altogether, may exist. Any barrier between the gas and the path's start wasn't searched for in DFT. Beside those counts, a second search from 31 new starts, with another learned potential, offered DFT no further path. Paths that begin after some other reaction were refused. That was so for 1 of the first search's tries, so another reaction may come first.", "zero_point_terms": "They are harmonic, from the vibrations of 7 atoms at and around the reacting bonds, with all the others held."}, "known_errors": ["For five abstractions of H from silanes and germane by H or Br atoms in the gas, whose measured activation energies are 0.03 to 0.22 eV, r²SCAN+rVV10 and HSE06-D3(BJ) gave no barrier, and CCSD(T) on r²SCAN+rVV10's paths was 67% too low, so all missed our mark. The highest step of one atom's removal didn't predict the measured activation energies of eight whole etches of Si and SiO₂, and missed our mark. Three of those, all by halogens or their atoms, had a stage for which no path to a stable product was found, and the other five were off by 0.8 eV on average (about 80%).", "In a random 44 steps with a whole barrier, a harder search from another seed moved that by a mean 0.04 eV (3%), and lowered no highest saddle by over 0.05 eV, but in two it found only a barrier 0.3 or 0.5 eV (5 or 48%) higher. Of eight with a partial or stray path, it lowered one by 1.05 eV (75% of those barriers' mean). Of 11 with no barrier, it gave a saddle in one. ", "Energies are electronic ones, extrapolated to no smearing, with no zero-point, thermal or entropy terms and no spin–orbit coupling. They hold for this slab and coverage, and the slab's size wasn't varied for this case.", "A surface that earlier steps prepared may not be in its lowest form. ", "Only this bond was searched, so the etchant may react more easily at another. ", "An earlier step can leave the site far uphill, by up to 4 eV on diamond and SiC and about 1 eV on H-ended (110) faces of Si and Ge. The next step can relieve that strain, which may then be half or more of its reaction energy."], "doubts": ["Semilocal DFT spreads an unpaired electron too widely, which usually lowers a radical's barriers, and can remove them.", "Some of these results are doubtful; see the notes after them."], "reacting_bonds": {"mechanism_searched": "A search for the cleavage of just this bond found no path from the whole etchant and surface. So this one asked only for the radical's binding to either of its atoms, and the equation tells what followed.", "how_the_search_began": "at the reacting atom", "bonds_to_form": ["Ge49–F87"]}, "outcome": "No barrier was found along this path. DFT followed it downhill to the reacted state. It starts 0.64 eV below the reactants apart, with the gas's nearest atom 3.2 Å from one of the surface's.", "values": [{"quantity": "barrier from the path's start to its end", "definition": "No saddle was found, in r²SCAN+rVV10. The other methods didn't test that.", "eV": {"r²SCAN+rVV10": 0.0}}, {"quantity": "reaction energy", "definition": "The energy of the path's end less that of the reactants apart. It's negative where the step releases energy. The product is the minimum in which this path ends, and may not be the lowest.", "eV": {"r²SCAN+rVV10": -3.52, "HSE06-D3(BJ)": -3.35, "rev-vdW-DF2": -3.75, "RPBE": -3.64}, "agreement": "The slab's 3 methods with dispersion agree on the sign, and span 0.40 eV, or 11% of r²SCAN+rVV10's value. RPBE, without dispersion, has the same sign as r²SCAN+rVV10.", "zero_point_term_to_add_eV": {"r²SCAN+rVV10": 0.06}}], "states": {"about": "All of these are r²SCAN+rVV10's, unless a key names another method. An atom's number is its place in the cell, and a bonded neighbour is any atom within about 1.3 times the sum of the covalent radii, which at a saddle can be a mere contact. Energies count from the surface before the step, with any arriving gas far away. Stiff vibrations are the harmonic ones above 1300 cm⁻¹, of the atoms around the reacting bonds alone. Bader's charges are left out where their basins were doubtful, and on a slab with covalent bonds between like atoms, where their signs can mislead. Löwdin's are on another scale, and are too positive by the electrons that their orbitals miss, as their mean shows. Atoms' moments are Hirshfeld's. A slab's gap and edges are those of the whole thin slab at its k-points, surface states and underside included, so they aren't the material's own. Those points omit Γ, so they can overstate even the slab's gap, and serve only to compare states. The dipole is the whole cell's, and is positive where its positive end is on top.", "in_order": [{"state": "the surface before the step", "is": "a minimum", "stiff_vibrations_per_cm": [2063], "bonded_neighbours_Å": {"Ge49": "F85 1.75, F84 1.76, Ge45 2.44, Ge55 2.45"}, "loewdin_charges_e": {"Ge49": 1.0, "mean of all atoms": 0.03}, "gap_eV": {"r²SCAN+rVV10": 2.06, "HSE06-D3(BJ)": 2.43}, "band_edges_from_the_vacuum_eV": {"r²SCAN+rVV10": {"highest_filled": -5.23, "lowest_empty": -3.18}, "HSE06-D3(BJ)": {"highest_filled": -5.41, "lowest_empty": -2.98}}, "dipole_e_Å": -0.21}, {"state": "the arriving gas", "is": "an atom of F", "bonded_neighbours_Å": {"F87": "none"}, "loewdin_charges_e": {"F87": 0.0, "mean of all atoms": 0.0}, "moments_muB": {"molecule": 1.0, "F87": 1.0}}, {"state": "the path's start", "is": "no minimum, but the point from which DFT's free relaxation began, as the potential's search placed it", "energy_eV": -0.64, "lengths_Å": {"Ge49–F87": 3.54}}, {"state": "the path's end", "is": "a minimum", "energy_eV": -3.52, "lengths_Å": {"Ge49–F87": 1.73}, "stiff_vibrations_per_cm": [2051], "bonded_neighbours_Å": {"Ge49": "F87 1.73, F84 1.73, F85 1.74, Ge55 2.44", "F87": "Ge49 1.73"}, "loewdin_charges_e": {"Ge49": 1.46, "F87": -0.47, "mean of all atoms": 0.03}, "moments_muB": {"cell": 1.0, "Ge45": 0.48}, "gap_eV": {"r²SCAN+rVV10": 0.85, "HSE06-D3(BJ)": 1.2}, "dipole_e_Å": -0.5, "other_bonds_since_the_reactants": "Ge45–Ge49 parted"}]}, "structures": {"about": "Positions in Å of the reacting groups and the atoms that hold them, with the vacuum along +z. The minima and saddles are r²SCAN+rVV10's. The slab is periodic in its plane, so two bonded atoms may be printed a cell apart.", "the path's start": "Ge45 5.98 -0.07 13.21; Ge49 5.58 1.01 15.38; Ge55 3.98 2.87 15.34; F84 4.52 -0.16 16.14; F85 6.99 0.67 16.35; F87 5.11 1.70 18.82", "the path's end": "Ge45 5.98 0.00 13.22; Ge49 5.09 1.66 16.84; Ge55 3.68 2.96 15.34; F84 4.00 1.14 18.08; F85 5.74 0.13 16.32; F87 6.38 2.32 17.79"}, "notes_on_the_results": {"doubts": ["By the path's end, Ge45–Ge49 parted too. The search didn't ask for that, and the energies include it."]}, "run_times": ["r²SCAN+rVV10 relaxation, with the learned potential PET-MAD choosing the steps, 8 runs (84 to 87 atoms): 65 to 1,909 s each on 16 vCPUs (AMD EPYC, AMD EPYC 9755, Intel Xeon).", "r²SCAN+rVV10 single point, with a search for lower electronic states, 10 runs (84 to 87 atoms): 136 to 1,773 s each on 16 vCPUs (AMD EPYC, AMD EPYC 9755, Intel Xeon, Intel Xeon 6975P-C).", "search for the lowest product with the learned potential PET-MAD and D3(BJ), 2 runs (86 to 87 atoms): 189 to 210 s each on 16 vCPUs (AMD EPYC, Intel Xeon).", "r²SCAN+rVV10 relaxation of a molecule in the DFT code, with the learned potential PET-MAD choosing the steps, 2 runs (1 to 2 atoms): 11 to 19 s each on 8 vCPUs (AMD EPYC).", "r²SCAN+rVV10 single point of a molecule in the DFT code, with a search for lower electronic states, 2 runs (1 to 2 atoms): 17 to 22 s each on 8 vCPUs (AMD EPYC).", "relaxations with the learned potential PET-MAD and D3(BJ) (86 atoms): 130 s on 8 vCPUs (AMD EPYC).", "search for the step's paths with the learned potential PET-MAD and D3(BJ), 2 runs (87 atoms): 629 to 3,367 s each on 16 vCPUs (AMD EPYC).", "starts for a second search with the learned potential PET-MAD and D3(BJ), 2 runs (87 atoms): 124 to 177 s each on 8 vCPUs (AMD EPYC).", "searches for saddles and their ends with a learned potential, and not DFT, 2 runs (87 atoms): 14 s each on one shared H100.", "rev-vdW-DF2 single point of a molecule in the DFT code, with a search for lower electronic states (1 atoms): 17 s on 8 vCPUs (AMD EPYC).", "RPBE single point of a molecule in the DFT code, with a search for lower electronic states (1 atoms): 8 s on 8 vCPUs (AMD EPYC).", "HSE06-D3(BJ) single point of a molecule in the DFT code, with a search for lower electronic states (1 atoms): 10 s on 8 vCPUs (AMD EPYC).", "rev-vdW-DF2 single point, with a search for lower electronic states, 3 runs (86 to 87 atoms): 172 to 332 s each on 16 vCPUs (AMD EPYC, Intel Xeon).", "RPBE single point, with a search for lower electronic states, 3 runs (86 to 87 atoms): 82 to 169 s each on 16 vCPUs (AMD EPYC, Intel Xeon).", "HSE06-D3(BJ) single point, with a search for lower electronic states, 3 runs (86 to 87 atoms): 29 to 36 s each on one H100.", "r²SCAN+rVV10 force constants by finite differences in the DFT code, 4 runs (86 to 87 atoms): 734 to 6,469 s each on 16 vCPUs (AMD EPYC, Intel Xeon).", "r²SCAN+rVV10 force constants by finite differences in the DFT code (1 atoms): 24 s on 8 vCPUs (AMD EPYC).", "r²SCAN+rVV10 search for saddles and their ends in the DFT code, with the learned potential PET-MAD choosing the steps (87 atoms): 2,707 s on 16 vCPUs (AMD EPYC).", "search for open lines to the bond with the learned potential PET-MAD and D3(BJ) (87 atoms): 385 s on 16 vCPUs (Intel Xeon).", "search for an intact product with the learned potential PET-MAD and D3(BJ) (87 atoms): 470 s on 16 vCPUs (Intel Xeon)."]}